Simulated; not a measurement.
{"material": "amorphous Sc₀.₈Pr₀.₂O₁.₅ on GaN", "family": "amorphous insulators on GaN and silicon carbide", "design": {"channel": "GaN", "host": "Sc", "guest": "Pr", "share": 0.2, "nitrogen": 0}, "what": "one periodic stack of amorphous Sc₀.₈Pr₀.₂O₁.₅ and GaN(0001), with two interfaces", "formula": "Ga120Pr9Sc35H18N120O75", "method": "Quenched from the melt with the learned potential PET-MAD, and partly relaxed in r²SCAN (our DFT code) with the channel's inner planes held. The barriers use this stack's line-up, HSE06 edges for the channel, and dielectric-dependent PBE0 edges for the vibrating glass. The channel is two mirrored halves, whose backs are capped with hydrogen and face each other across a gap.", "check_against_measurements": {"summary": "Barriers for holes were compared with 18 photoemission values from three groups, mostly of simple oxides on GaN. A change of insulator within one group's values was 0.63 eV off, against 1.03 eV for predicting no change, but among the metal oxides alone it was hardly better than predicting no change. Barriers for electrons failed the same check (1.6 eV off, no better than no change), and oxynitrides, the interface's own dipole and the other properties are unchecked.", "properties": {"barrier for holes": {"bar": "missed, with an error in a change of 0.63 eV, where 0.5 was allowed and predicting no change gives 1.03", "least_change_taken_as_resolved": "0.65 eV"}}, "failed": {"barrier for electrons": "an error in a change of 1.63 eV, against a bar of 0.50 and 1.60 for predicting no change"}}, "known_limit": "Against 12 measured cases on GaN and SiC, ten of this method's conduction edges were within about 0.8 eV, as often high as low. MgO's was about 3 eV too low, and that of an oxide of Al and Ti 1.5 eV too high. So a change in the barrier for electrons between insulators was no better than predicting none. Where our DFT code holds a lanthanide's 4f shell in the core, it uses pslibrary's PAW files with an added f projector. That projector was set by agreement with VASP, so a repeat in VASP isn't wholly independent.", "caveats": ["The learned potential treated Pr as La. DFT has Pr with its 4f shell in the core, so the edges leave out any 4f levels.", "By our own rule, a cell is partly crystallised if its cations' strongest Bragg peak is over half a perfect crystal's. Glassy ones have 0.15 to 0.4 of it, and some lie between.", "The hybrid's gaps of these glasses can miss those of real films by about 2 eV either way. Silica's is 9.9 eV against a measured 8.9 (Afanas'ev and Stesmans, 2000), and MgO's barriers on GaN are 2.3 eV for holes and 0.1 for electrons, against a measured 1.2 and 2.8 (Supardan and colleagues, 2019)."], "quench_ps": 13.8, "partly_crystallised": false, "strongest_bragg_peak_of_the_cations": 0.389, "barriers_ev": {"electrons": 1.508, "holes": 1.047}, "r2scan_gap_at_one_k_point_ev": 2.406, "largest_force_left_ev_angstrom": 0.064, "structure_from_learned_potential": {"lattice_angstrom": [[9.567, 5.524, 0.0], [-9.567, 5.524, 0.0], [0.0, 0.0, 46.572]], "sites_fractional": [["Ga", 0.0021, 0.5023, 0.6011], ["Ga", 0.1666, 0.8339, 0.6017], ["Ga", 0.0006, 0.0025, 0.6024], ["Ga", 0.1672, 0.3343, 0.6033], ["Ga", 0.3339, 0.6684, 0.6026], ["Ga", 0.3329, 0.1687, 0.6028], ["Ga", 0.5003, 0.5012, 0.6034], ["Ga", 0.6669, 0.8351, 0.603], ["Ga", 0.5006, 0.0007, 0.6018], ["Ga", 0.665, 0.3339, 0.6011], ["Ga", 0.8325, 0.669, 0.6014], ["Ga", 0.8343, 0.1684, 0.6022], ["N", 0.169, 0.6694, 0.588], ["N", 0.3338, 0.0022, 0.5887], ["N", 0.1667, 0.1675, 0.5887], ["N", 0.334, 0.5016, 0.5892], ["N", 0.5008, 0.8343, 0.5888], ["N", 0.4985, 0.3347, 0.5887], ["N", 0.6651, 0.6681, 0.5888], ["N", 0.8335, 0.0005, 0.5887], ["N", 0.6667, 0.1677, 0.5883], ["N", 0.8326, 0.5013, 0.5883], ["N", 0.0001, 0.8353, 0.5886], ["N", 0.0012, 0.3344, 0.5888], ["Ga", 0.1676, 0.6673, 0.5464], ["Ga", 0.3335, 0.0005, 0.5468], ["Ga", 0.1667, 0.1669, 0.5469], ["Ga", 0.3334, 0.5, 0.5471], ["Ga", 0.5003, 0.8333, 0.5468], ["Ga", 0.4995, 0.3336, 0.5467], ["Ga", 0.6661, 0.6668, 0.5468], ["Ga", 0.8333, 0.9997, 0.5468], ["Ga", 0.6668, 0.1667, 0.5465], ["Ga", 0.8333, 0.5003, 0.5464], ["Ga", 0.0001, 0.8338, 0.5466], ["Ga", 0.0006, 0.3333, 0.5468], ["N", 0.0, 0.5, 0.5329], ["N", 0.1667, 0.8333, 0.5329], ["N", 0.0, 0.0, 0.5329], ["N", 0.1667, 0.3333, 0.5329], ["N", 0.3333, 0.6667, 0.5329], ["N", 0.3333, 0.1667, 0.5329], ["N", 0.5, 0.5, 0.5329], ["N", 0.6667, 0.8333, 0.5329], ["N", 0.5, 0.0, 0.5329], ["N", 0.6667, 0.3333, 0.5329], ["N", 0.8333, 0.6667, 0.5329], ["N", 0.8333, 0.1667, 0.5329], ["Ga", 0.0, 0.5, 0.4909], ["Ga", 0.1667, 0.8333, 0.4909], ["Ga", 0.0, 0.0, 0.4909], ["Ga", 0.1667, 0.3333, 0.4909], ["Ga", 0.3333, 0.6667, 0.4909], ["Ga", 0.3333, 0.1667, 0.4909], ["Ga", 0.5, 0.5, 0.4909], ["Ga", 0.6667, 0.8333, 0.4909], ["Ga", 0.5, 0.0, 0.4909], ["Ga", 0.6667, 0.3333, 0.4909], ["Ga", 0.8333, 0.6667, 0.4909], ["Ga", 0.8333, 0.1667, 0.4909], ["N", 0.1667, 0.6667, 0.4772], ["N", 0.3333, 1.0, 0.4772], ["N", 0.1667, 0.1667, 0.4772], ["N", 0.3333, 0.5, 0.4772], ["N", 0.5, 0.8333, 0.4772], ["N", 0.5, 0.3333, 0.4772], ["N", 0.6667, 0.6667, 0.4772], ["N", 0.8333, 1.0, 0.4772], ["N", 0.6667, 0.1667, 0.4772], ["N", 0.8333, 0.5, 0.4772], ["N", 0.0, 0.8333, 0.4772], ["N", 1.0, 0.3333, 0.4772], ["Ga", 0.1667, 0.6667, 0.4352], ["Ga", 0.3333, 1.0, 0.4352], ["Ga", 0.1667, 0.1667, 0.4352], ["Ga", 0.3333, 0.5, 0.4352], ["Ga", 0.5, 0.8333, 0.4352], ["Ga", 0.5, 0.3333, 0.4352], ["Ga", 0.6667, 0.6667, 0.4352], ["Ga", 0.8333, 1.0, 0.4352], ["Ga", 0.6667, 0.1667, 0.4352], ["Ga", 0.8333, 0.5, 0.4352], ["Ga", 0.0, 0.8333, 0.4352], ["Ga", 1.0, 0.3333, 0.4352], ["N", 0.0, 0.5, 0.4214], ["N", 0.1667, 0.8333, 0.4214], ["N", 0.0, 0.0, 0.4214], ["N", 0.1667, 0.3333, 0.4214], ["N", 0.3333, 0.6667, 0.4214], ["N", 0.3333, 0.1667, 0.4214], ["N", 0.5, 0.5, 0.4214], ["N", 0.6667, 0.8333, 0.4214], ["N", 0.5, 0.0, 0.4214], ["N", 0.6667, 0.3333, 0.4214], ["N", 0.8333, 0.6667, 0.4214], ["N", 0.8333, 0.1667, 0.4214], ["Ga", 0.0, 0.5, 0.3794], ["Ga", 0.1667, 0.8333, 0.3794], ["Ga", 0.0, 0.0, 0.3794], ["Ga", 0.1667, 0.3333, 0.3794], ["Ga", 0.3333, 0.6667, 0.3794], ["Ga", 0.3333, 0.1667, 0.3794], ["Ga", 0.5, 0.5, 0.3794], ["Ga", 0.6667, 0.8333, 0.3794], ["Ga", 0.5, 0.0, 0.3794], ["Ga", 0.6667, 0.3333, 0.3794], ["Ga", 0.8333, 0.6667, 0.3794], ["Ga", 0.8333, 0.1667, 0.3794], ["N", 0.1667, 0.6667, 0.3656], ["N", 0.3333, 1.0, 0.3656], ["N", 0.1667, 0.1667, 0.3656], ["N", 0.3333, 0.5, 0.3656], ["N", 0.5, 0.8333, 0.3656], ["N", 0.5, 0.3333, 0.3656], ["N", 0.6667, 0.6667, 0.3656], ["N", 0.8333, 1.0, 0.3656], ["N", 0.6667, 0.1667, 0.3656], ["N", 0.8333, 0.5, 0.3656], ["N", 0.0, 0.8333, 0.3656], ["N", 1.0, 0.3333, 0.3656], ["H", 0.3333, 1.0, 0.3437], ["H", 0.1667, 0.1667, 0.3437], ["H", 0.3333, 0.5, 0.3437], ["H", 0.5, 0.8333, 0.3437], ["H", 0.6667, 0.6667, 0.3437], ["H", 0.6667, 0.1667, 0.3437], ["H", 0.8333, 0.5, 0.3437], ["H", 0.0, 0.8333, 0.3437], ["H", 1.0, 0.3333, 0.3437], ["Ga", 0.9972, 0.4979, 0.001], ["Ga", 0.1625, 0.8305, 0.0011], ["Ga", 0.9967, 0.9955, 0.9999], ["Ga", 0.1669, 0.332, 0.0014], ["Ga", 0.3314, 0.6665, 0.9994], ["Ga", 0.3324, 0.1631, 0.9975], ["Ga", 0.4997, 0.4968, 0.9995], ["Ga", 0.6671, 0.8294, 0.0], ["Ga", 0.5013, 1.0, 0.9989], ["Ga", 0.6641, 0.3292, 0.0003], ["Ga", 0.8309, 0.6622, 0.9994], ["Ga", 0.8313, 0.1636, 0.0009], ["N", 0.165, 0.6644, 0.0139], ["N", 0.3333, 0.9984, 0.0126], ["N", 0.1658, 0.1616, 0.0131], ["N", 0.3341, 0.501, 0.013], ["N", 0.5003, 0.8323, 0.0129], ["N", 0.4962, 0.3279, 0.0133], ["N", 0.6645, 0.6628, 0.0137], ["N", 0.832, 0.9971, 0.0137], ["N", 0.6654, 0.1641, 0.0139], ["N", 0.8301, 0.4969, 0.014], ["N", 0.9948, 0.8297, 0.014], ["N", 0.9995, 0.3317, 0.0141], ["Ga", 0.1668, 0.6664, 0.0559], ["Ga", 0.334, 0.0005, 0.0552], ["Ga", 0.167, 0.1654, 0.0554], ["Ga", 0.3341, 0.5007, 0.0555], ["Ga", 0.5002, 0.8335, 0.0553], ["Ga", 0.4991, 0.3322, 0.0554], ["Ga", 0.6665, 0.6661, 0.0556], ["Ga", 0.8332, 0.9996, 0.0558], ["Ga", 0.6663, 0.1663, 0.0558], ["Ga", 0.8328, 0.4999, 0.0558], ["Ga", 0.9989, 0.8327, 0.0559], ["Ga", 1.0, 0.3333, 0.056], ["N", 0.0, 0.5, 0.0695], ["N", 0.1667, 0.8333, 0.0695], ["N", 0.0, 0.0, 0.0695], ["N", 0.1667, 0.3333, 0.0695], ["N", 0.3333, 0.6667, 0.0695], ["N", 0.3333, 0.1667, 0.0695], ["N", 0.5, 0.5, 0.0695], ["N", 0.6667, 0.8333, 0.0695], ["N", 0.5, 0.0, 0.0695], ["N", 0.6667, 0.3333, 0.0695], ["N", 0.8333, 0.6667, 0.0695], ["N", 0.8333, 0.1667, 0.0695], ["Ga", 0.0, 0.5, 0.1115], ["Ga", 0.1667, 0.8333, 0.1115], ["Ga", 0.0, 0.0, 0.1115], ["Ga", 0.1667, 0.3333, 0.1115], ["Ga", 0.3333, 0.6667, 0.1115], ["Ga", 0.3333, 0.1667, 0.1115], ["Ga", 0.5, 0.5, 0.1115], ["Ga", 0.6667, 0.8333, 0.1115], ["Ga", 0.5, 0.0, 0.1115], ["Ga", 0.6667, 0.3333, 0.1115], ["Ga", 0.8333, 0.6667, 0.1115], ["Ga", 0.8333, 0.1667, 0.1115], ["N", 0.1667, 0.6667, 0.1253], ["N", 0.3333, 1.0, 0.1253], ["N", 0.1667, 0.1667, 0.1253], ["N", 0.3333, 0.5, 0.1253], ["N", 0.5, 0.8333, 0.1253], ["N", 0.5, 0.3333, 0.1253], ["N", 0.6667, 0.6667, 0.1253], ["N", 0.8333, 1.0, 0.1253], ["N", 0.6667, 0.1667, 0.1253], ["N", 0.8333, 0.5, 0.1253], ["N", 0.0, 0.8333, 0.1253], ["N", 1.0, 0.3333, 0.1253], ["Ga", 0.1667, 0.6667, 0.1673], ["Ga", 0.3333, 1.0, 0.1673], ["Ga", 0.1667, 0.1667, 0.1673], ["Ga", 0.3333, 0.5, 0.1673], ["Ga", 0.5, 0.8333, 0.1673], ["Ga", 0.5, 0.3333, 0.1673], ["Ga", 0.6667, 0.6667, 0.1673], ["Ga", 0.8333, 1.0, 0.1673], ["Ga", 0.6667, 0.1667, 0.1673], ["Ga", 0.8333, 0.5, 0.1673], ["Ga", 0.0, 0.8333, 0.1673], ["Ga", 1.0, 0.3333, 0.1673], ["N", 0.0, 0.5, 0.181], ["N", 0.1667, 0.8333, 0.181], ["N", 0.0, 0.0, 0.181], ["N", 0.1667, 0.3333, 0.181], ["N", 0.3333, 0.6667, 0.181], ["N", 0.3333, 0.1667, 0.181], ["N", 0.5, 0.5, 0.181], ["N", 0.6667, 0.8333, 0.181], ["N", 0.5, 0.0, 0.181], ["N", 0.6667, 0.3333, 0.181], ["N", 0.8333, 0.6667, 0.181], ["N", 0.8333, 0.1667, 0.181], ["Ga", 0.0, 0.5, 0.2231], ["Ga", 0.1667, 0.8333, 0.2231], ["Ga", 0.0, 0.0, 0.2231], ["Ga", 0.1667, 0.3333, 0.2231], ["Ga", 0.3333, 0.6667, 0.2231], ["Ga", 0.3333, 0.1667, 0.2231], ["Ga", 0.5, 0.5, 0.2231], ["Ga", 0.6667, 0.8333, 0.2231], ["Ga", 0.5, 0.0, 0.2231], ["Ga", 0.6667, 0.3333, 0.2231], ["Ga", 0.8333, 0.6667, 0.2231], ["Ga", 0.8333, 0.1667, 0.2231], ["N", 0.1667, 0.6667, 0.2368], ["N", 0.3333, 1.0, 0.2368], ["N", 0.1667, 0.1667, 0.2368], ["N", 0.3333, 0.5, 0.2368], ["N", 0.5, 0.8333, 0.2368], ["N", 0.5, 0.3333, 0.2368], ["N", 0.6667, 0.6667, 0.2368], ["N", 0.8333, 1.0, 0.2368], ["N", 0.6667, 0.1667, 0.2368], ["N", 0.8333, 0.5, 0.2368], ["N", 0.0, 0.8333, 0.2368], ["N", 1.0, 0.3333, 0.2368], ["H", 0.3333, 1.0, 0.2587], ["H", 0.1667, 0.1667, 0.2587], ["H", 0.3333, 0.5, 0.2587], ["H", 0.5, 0.8333, 0.2587], ["H", 0.6667, 0.6667, 0.2587], ["H", 0.6667, 0.1667, 0.2587], ["H", 0.8333, 0.5, 0.2587], ["H", 0.0, 0.8333, 0.2587], ["H", 1.0, 0.3333, 0.2587], ["O", 0.5052, 0.1652, 0.688], ["Sc", 0.6661, 0.6709, 0.6697], ["O", 0.1646, 0.9891, 0.6892], ["Sc", 0.0015, 0.3444, 0.702], ["O", 0.9826, 0.9078, 0.8499], ["O", 0.6341, 0.7071, 0.8585], ["Sc", 0.3256, 0.1429, 0.778], ["Sc", 0.6625, 0.4828, 0.9369], ["O", 0.8256, 0.3446, 0.6895], ["Sc", 0.838, 0.5031, 0.6611], ["Sc", 0.8325, 0.0102, 0.6665], ["O", 0.1784, 0.6641, 0.8718], ["Sc", 0.5117, 0.8376, 0.9421], ["Sc", 0.2034, 0.9089, 0.7273], ["O", 0.3311, 0.6928, 0.9594], ["O", 0.984, 0.4032, 0.7409], ["O", 0.2756, 0.9185, 0.9136], ["Sc", 0.8172, 0.812, 0.9353], ["Sc", 0.5058, 0.5398, 0.886], ["Sc", 0.6756, 0.4025, 0.7922], ["O", 0.3345, 0.1697, 0.6431], ["O", 0.3695, 0.9653, 0.7523], ["O", 0.2138, 0.5444, 0.7993], ["Pr", 0.6132, 0.0928, 0.7393], ["O", 0.7834, 0.9828, 0.8312], ["Sc", 0.0085, 0.1832, 0.9406], ["O", 0.3428, 0.5053, 0.9094], ["O", 0.1816, 0.0583, 0.7468], ["O", 0.334, 0.6725, 0.6428], ["Sc", 0.3455, 0.8662, 0.8759], ["O", 0.6648, 0.3353, 0.6413], ["Sc", 0.6487, 0.8962, 0.8662], ["O", 0.5151, 0.0033, 0.9587], ["Pr", 0.9436, 0.9799, 0.7348], ["O", 0.4818, 0.3563, 0.9064], ["O", 0.9578, 0.2129, 0.7981], ["O", 0.6816, 0.5069, 0.6888], ["O", 0.3237, 0.8419, 0.6893], ["O", 0.9971, 0.1559, 0.6943], ["O", 0.9925, 0.6631, 0.6869], ["O", 0.1835, 0.3319, 0.6424], ["O", 0.1713, 0.5092, 0.6887], ["O", 0.4989, 0.4713, 0.9601], ["O", 0.9869, 0.5017, 0.961], ["Sc", 0.3315, 0.3441, 0.9358], ["Sc", 0.83, 0.7344, 0.8718], ["Pr", 0.3626, 0.2205, 0.8444], ["O", 0.3805, 0.0593, 0.8102], ["Sc", 0.8825, 0.1962, 0.8378], ["O", 0.4701, 0.8789, 0.8418], ["Sc", 0.8482, 0.3356, 0.9399], ["O", 0.7392, 0.3683, 0.908], ["Pr", 0.4229, 0.5381, 0.8047], ["O", 0.4261, 0.0787, 0.8696], ["O", 0.3736, 0.4418, 0.852], ["O", 0.9841, 0.9901, 0.9588], ["O", 0.1506, 0.16, 0.9124], ["O", 0.8059, 0.9405, 0.8972], ["O", 0.7542, 0.5892, 0.7736], ["O", 0.4997, 0.0005, 0.6419], ["Sc", 0.0307, 0.6033, 0.8366], ["Sc", 0.1707, 0.1776, 0.6685], ["O", 0.7009, 0.6381, 0.9077], ["O", 0.9948, 0.3251, 0.9143], ["Sc", 0.7057, 0.9314, 0.7894], ["O", 0.8413, 0.8439, 0.6894], ["O", 0.6681, 0.8252, 0.9596], ["O", 0.4617, 0.3493, 0.7919], ["O", 0.6206, 0.311, 0.8341], ["Pr", 0.1496, 0.6751, 0.9316], ["O", 0.7583, 0.0004, 0.7487], ["Sc", 0.1501, 0.9779, 0.9362], ["O", 0.1712, 0.3212, 0.9618], ["Sc", 0.5034, 0.3373, 0.671], ["O", 0.6682, 0.838, 0.6434], ["O", 0.666, 0.0114, 0.6885], ["O", 0.9855, 0.8534, 0.9079], ["Sc", 0.1635, 0.6645, 0.6672], ["O", 0.8587, 0.5849, 0.856], ["O", 0.8313, 0.674, 0.6415], ["Pr", 0.3456, 0.827, 0.7943], ["O", 0.8427, 0.1738, 0.961], ["O", 0.8215, 0.1558, 0.6415], ["O", 0.5077, 0.5039, 0.6435], ["O", 0.7129, 0.1525, 0.8616], ["O", 0.669, 0.3112, 0.7551], ["Sc", 0.7671, 0.3677, 0.8658], ["O", 0.6675, 0.3236, 0.9602], ["Sc", 0.0011, 0.0397, 0.817], ["Sc", 0.3385, 0.0052, 0.6653], ["O", 0.5013, 0.6716, 0.687], ["O", 0.325, 0.1547, 0.956], ["O", 0.8085, 0.6533, 0.9597], ["O", 0.9076, 0.489, 0.7981], ["O", 0.9026, 0.9006, 0.7851], ["Sc", 0.6721, 0.1733, 0.6651], ["O", 0.0055, 0.5235, 0.64], ["O", 0.1346, 0.826, 0.9622], ["O", 0.5224, 0.7555, 0.787], ["O", 0.0184, 0.7638, 0.7457], ["O", 0.0449, 0.1865, 0.8552], ["Sc", 0.0023, 0.0284, 0.8836], ["O", 0.1987, 0.1506, 0.8074], ["O", 0.1667, 0.8387, 0.6416], ["O", 0.499, 0.8616, 0.8997], ["O", 0.0012, 0.0062, 0.6429], ["O", 0.9571, 0.3989, 0.851], ["O", 0.1126, 0.7647, 0.8095], ["Pr", 0.1588, 0.421, 0.8767], ["Sc", 0.9986, 0.8342, 0.666], ["Sc", 0.5548, 0.0909, 0.832], ["O", 0.6107, 0.0464, 0.7923], ["Sc", 0.9455, 0.7387, 0.7856], ["O", 0.3356, 0.3358, 0.6879], ["Sc", 0.3319, 0.5003, 0.6683], ["Pr", 0.8348, 0.5183, 0.7305], ["Sc", 0.4974, 0.8349, 0.67], ["Sc", 0.0213, 0.4068, 0.783], ["Pr", 0.4931, 0.14, 0.9212]]}, "structure_after_r2scan": {"lattice_angstrom": [[9.567, 5.524, 0.0], [-9.567, 5.524, 0.0], [0.0, 0.0, 46.572]], "sites_fractional": [["Ga", 0.0024, 0.5014, 0.6012], ["Ga", 0.1669, 0.833, 0.6019], ["Ga", 0.0006, 0.0017, 0.6028], ["Ga", 0.1674, 0.3332, 0.6036], ["Ga", 0.3342, 0.6678, 0.603], ["Ga", 0.3329, 0.1678, 0.603], ["Ga", 0.5006, 0.5006, 0.6037], ["Ga", 0.6673, 0.8345, 0.6037], ["Ga", 0.5007, 0.9997, 0.6023], ["Ga", 0.6649, 0.3326, 0.6014], ["Ga", 0.8325, 0.668, 0.6016], ["Ga", 0.8342, 0.1671, 0.6028], ["N", 0.1695, 0.6686, 0.5882], ["N", 0.3342, 0.0015, 0.589], ["N", 0.1668, 0.1666, 0.5889], ["N", 0.3343, 0.501, 0.5895], ["N", 0.5013, 0.8336, 0.5891], ["N", 0.4988, 0.3341, 0.5889], ["N", 0.6654, 0.6677, 0.5891], ["N", 0.8335, 0.9997, 0.5891], ["N", 0.667, 0.1667, 0.5886], ["N", 0.8327, 0.5005, 0.5885], ["N", 0.0003, 0.8347, 0.5888], ["N", 0.0011, 0.333, 0.5891], ["Ga", 0.1676, 0.6672, 0.5466], ["Ga", 0.3337, 0.0006, 0.547], ["Ga", 0.1667, 0.1668, 0.547], ["Ga", 0.3335, 0.5001, 0.5474], ["Ga", 0.5003, 0.8332, 0.5471], ["Ga", 0.4995, 0.3336, 0.5469], ["Ga", 0.666, 0.6668, 0.5471], ["Ga", 0.8332, 0.9997, 0.5471], ["Ga", 0.6668, 0.1665, 0.5468], ["Ga", 0.8332, 0.5002, 0.5466], ["Ga", 0.0002, 0.8339, 0.5468], ["Ga", 0.0004, 0.3329, 0.547], ["N", 0.0, 0.5, 0.5329], ["N", 0.1667, 0.8333, 0.5329], ["N", 0.0, 0.0, 0.5329], ["N", 0.1667, 0.3333, 0.5329], ["N", 0.3333, 0.6667, 0.5329], ["N", 0.3333, 0.1667, 0.5329], ["N", 0.5, 0.5, 0.5329], ["N", 0.6667, 0.8333, 0.5329], ["N", 0.5, 0.0, 0.5329], ["N", 0.6667, 0.3333, 0.5329], ["N", 0.8333, 0.6667, 0.5329], ["N", 0.8333, 0.1667, 0.5329], ["Ga", 0.0, 0.5, 0.4909], ["Ga", 0.1667, 0.8333, 0.4909], ["Ga", 0.0, 0.0, 0.4909], ["Ga", 0.1667, 0.3333, 0.4909], ["Ga", 0.3333, 0.6667, 0.4909], ["Ga", 0.3333, 0.1667, 0.4909], ["Ga", 0.5, 0.5, 0.4909], ["Ga", 0.6667, 0.8333, 0.4909], ["Ga", 0.5, 0.0, 0.4909], ["Ga", 0.6667, 0.3333, 0.4909], ["Ga", 0.8333, 0.6667, 0.4909], ["Ga", 0.8333, 0.1667, 0.4909], ["N", 0.1667, 0.6667, 0.4772], ["N", 0.3333, 1.0, 0.4772], ["N", 0.1667, 0.1667, 0.4772], ["N", 0.3333, 0.5, 0.4772], ["N", 0.5, 0.8333, 0.4772], ["N", 0.5, 0.3333, 0.4772], ["N", 0.6667, 0.6667, 0.4772], ["N", 0.8333, 1.0, 0.4772], ["N", 0.6667, 0.1667, 0.4772], ["N", 0.8333, 0.5, 0.4772], ["N", 0.0, 0.8333, 0.4772], ["N", 1.0, 0.3333, 0.4772], ["Ga", 0.1667, 0.6667, 0.4352], ["Ga", 0.3333, 1.0, 0.4352], ["Ga", 0.1667, 0.1667, 0.4352], ["Ga", 0.3333, 0.5, 0.4352], ["Ga", 0.5, 0.8333, 0.4352], ["Ga", 0.5, 0.3333, 0.4352], ["Ga", 0.6667, 0.6667, 0.4352], ["Ga", 0.8333, 1.0, 0.4352], ["Ga", 0.6667, 0.1667, 0.4352], ["Ga", 0.8333, 0.5, 0.4352], ["Ga", 0.0, 0.8333, 0.4352], ["Ga", 1.0, 0.3333, 0.4352], ["N", 0.0, 0.5, 0.4214], ["N", 0.1667, 0.8333, 0.4214], ["N", 0.0, 0.0, 0.4214], ["N", 0.1667, 0.3333, 0.4214], ["N", 0.3333, 0.6667, 0.4214], ["N", 0.3333, 0.1667, 0.4214], ["N", 0.5, 0.5, 0.4214], ["N", 0.6667, 0.8333, 0.4214], ["N", 0.5, 0.0, 0.4214], ["N", 0.6667, 0.3333, 0.4214], ["N", 0.8333, 0.6667, 0.4214], ["N", 0.8333, 0.1667, 0.4214], ["Ga", 0.0, 0.5, 0.3794], ["Ga", 0.1667, 0.8333, 0.3794], ["Ga", 0.0, 0.0, 0.3794], ["Ga", 0.1667, 0.3333, 0.3794], ["Ga", 0.3333, 0.6667, 0.3794], ["Ga", 0.3333, 0.1667, 0.3794], ["Ga", 0.5, 0.5, 0.3794], ["Ga", 0.6667, 0.8333, 0.3794], ["Ga", 0.5, 0.0, 0.3794], ["Ga", 0.6667, 0.3333, 0.3794], ["Ga", 0.8333, 0.6667, 0.3794], ["Ga", 0.8333, 0.1667, 0.3794], ["N", 0.1667, 0.6667, 0.3656], ["N", 0.3333, 1.0, 0.3656], ["N", 0.1667, 0.1667, 0.3656], ["N", 0.3333, 0.5, 0.3656], ["N", 0.5, 0.8333, 0.3656], ["N", 0.5, 0.3333, 0.3656], ["N", 0.6667, 0.6667, 0.3656], ["N", 0.8333, 1.0, 0.3656], ["N", 0.6667, 0.1667, 0.3656], ["N", 0.8333, 0.5, 0.3656], ["N", 0.0, 0.8333, 0.3656], ["N", 1.0, 0.3333, 0.3656], ["H", 0.3333, 1.0, 0.3437], ["H", 0.1667, 0.1667, 0.3437], ["H", 0.3333, 0.5, 0.3437], ["H", 0.5, 0.8333, 0.3437], ["H", 0.6667, 0.6667, 0.3437], ["H", 0.6667, 0.1667, 0.3437], ["H", 0.8333, 0.5, 0.3437], ["H", 0.0, 0.8333, 0.3437], ["H", 1.0, 0.3333, 0.3437], ["Ga", 0.9993, 0.5015, 0.0004], ["Ga", 0.1636, 0.8327, 0.0009], ["Ga", 0.9992, 0.9988, 0.9999], ["Ga", 0.1681, 0.3339, 0.0008], ["Ga", 0.3336, 0.6695, 0.9992], ["Ga", 0.3348, 0.166, 0.9975], ["Ga", 0.5016, 0.4991, 0.9997], ["Ga", 0.6691, 0.8324, 0.0003], ["Ga", 0.5028, 0.0031, 0.999], ["Ga", 0.6665, 0.3319, 0.0], ["Ga", 0.8327, 0.6653, 0.9997], ["Ga", 0.8334, 0.1667, 0.0005], ["N", 0.167, 0.667, 0.0137], ["N", 0.3345, 0.0006, 0.0127], ["N", 0.1684, 0.1649, 0.0131], ["N", 0.3354, 0.503, 0.0129], ["N", 0.502, 0.8351, 0.013], ["N", 0.4986, 0.3302, 0.0134], ["N", 0.6659, 0.6654, 0.014], ["N", 0.8342, 0.0006, 0.0137], ["N", 0.6678, 0.1669, 0.0139], ["N", 0.8324, 0.4997, 0.014], ["N", 0.9968, 0.8327, 0.0142], ["N", 0.0013, 0.335, 0.0138], ["Ga", 0.1669, 0.6666, 0.0556], ["Ga", 0.334, 0.0009, 0.0551], ["Ga", 0.1674, 0.166, 0.0553], ["Ga", 0.3341, 0.5009, 0.0553], ["Ga", 0.5003, 0.8338, 0.0552], ["Ga", 0.4994, 0.3324, 0.0553], ["Ga", 0.6666, 0.6664, 0.0556], ["Ga", 0.8336, 0.0001, 0.0557], ["Ga", 0.6667, 0.1667, 0.0556], ["Ga", 0.833, 0.5001, 0.0556], ["Ga", 0.9991, 0.8331, 0.0558], ["Ga", 0.0002, 0.3337, 0.0557], ["N", 0.0, 0.5, 0.0695], ["N", 0.1667, 0.8333, 0.0695], ["N", 0.0, 0.0, 0.0695], ["N", 0.1667, 0.3333, 0.0695], ["N", 0.3333, 0.6667, 0.0695], ["N", 0.3333, 0.1667, 0.0695], ["N", 0.5, 0.5, 0.0695], ["N", 0.6667, 0.8333, 0.0695], ["N", 0.5, 0.0, 0.0695], ["N", 0.6667, 0.3333, 0.0695], ["N", 0.8333, 0.6667, 0.0695], ["N", 0.8333, 0.1667, 0.0695], ["Ga", 0.0, 0.5, 0.1115], ["Ga", 0.1667, 0.8333, 0.1115], ["Ga", 0.0, 0.0, 0.1115], ["Ga", 0.1667, 0.3333, 0.1115], ["Ga", 0.3333, 0.6667, 0.1115], ["Ga", 0.3333, 0.1667, 0.1115], ["Ga", 0.5, 0.5, 0.1115], ["Ga", 0.6667, 0.8333, 0.1115], ["Ga", 0.5, 0.0, 0.1115], ["Ga", 0.6667, 0.3333, 0.1115], ["Ga", 0.8333, 0.6667, 0.1115], ["Ga", 0.8333, 0.1667, 0.1115], ["N", 0.1667, 0.6667, 0.1253], ["N", 0.3333, 1.0, 0.1253], ["N", 0.1667, 0.1667, 0.1253], ["N", 0.3333, 0.5, 0.1253], ["N", 0.5, 0.8333, 0.1253], ["N", 0.5, 0.3333, 0.1253], ["N", 0.6667, 0.6667, 0.1253], ["N", 0.8333, 1.0, 0.1253], ["N", 0.6667, 0.1667, 0.1253], ["N", 0.8333, 0.5, 0.1253], ["N", 0.0, 0.8333, 0.1253], ["N", 1.0, 0.3333, 0.1253], ["Ga", 0.1667, 0.6667, 0.1673], ["Ga", 0.3333, 1.0, 0.1673], ["Ga", 0.1667, 0.1667, 0.1673], ["Ga", 0.3333, 0.5, 0.1673], ["Ga", 0.5, 0.8333, 0.1673], ["Ga", 0.5, 0.3333, 0.1673], ["Ga", 0.6667, 0.6667, 0.1673], ["Ga", 0.8333, 1.0, 0.1673], ["Ga", 0.6667, 0.1667, 0.1673], ["Ga", 0.8333, 0.5, 0.1673], ["Ga", 0.0, 0.8333, 0.1673], ["Ga", 1.0, 0.3333, 0.1673], ["N", 0.0, 0.5, 0.181], ["N", 0.1667, 0.8333, 0.181], ["N", 0.0, 0.0, 0.181], ["N", 0.1667, 0.3333, 0.181], ["N", 0.3333, 0.6667, 0.181], ["N", 0.3333, 0.1667, 0.181], ["N", 0.5, 0.5, 0.181], ["N", 0.6667, 0.8333, 0.181], ["N", 0.5, 0.0, 0.181], ["N", 0.6667, 0.3333, 0.181], ["N", 0.8333, 0.6667, 0.181], ["N", 0.8333, 0.1667, 0.181], ["Ga", 0.0, 0.5, 0.2231], ["Ga", 0.1667, 0.8333, 0.2231], ["Ga", 0.0, 0.0, 0.2231], ["Ga", 0.1667, 0.3333, 0.2231], ["Ga", 0.3333, 0.6667, 0.2231], ["Ga", 0.3333, 0.1667, 0.2231], ["Ga", 0.5, 0.5, 0.2231], ["Ga", 0.6667, 0.8333, 0.2231], ["Ga", 0.5, 0.0, 0.2231], ["Ga", 0.6667, 0.3333, 0.2231], ["Ga", 0.8333, 0.6667, 0.2231], ["Ga", 0.8333, 0.1667, 0.2231], ["N", 0.1667, 0.6667, 0.2368], ["N", 0.3333, 1.0, 0.2368], ["N", 0.1667, 0.1667, 0.2368], ["N", 0.3333, 0.5, 0.2368], ["N", 0.5, 0.8333, 0.2368], ["N", 0.5, 0.3333, 0.2368], ["N", 0.6667, 0.6667, 0.2368], ["N", 0.8333, 1.0, 0.2368], ["N", 0.6667, 0.1667, 0.2368], ["N", 0.8333, 0.5, 0.2368], ["N", 0.0, 0.8333, 0.2368], ["N", 1.0, 0.3333, 0.2368], ["H", 0.3333, 1.0, 0.2587], ["H", 0.1667, 0.1667, 0.2587], ["H", 0.3333, 0.5, 0.2587], ["H", 0.5, 0.8333, 0.2587], ["H", 0.6667, 0.6667, 0.2587], ["H", 0.6667, 0.1667, 0.2587], ["H", 0.8333, 0.5, 0.2587], ["H", 0.0, 0.8333, 0.2587], ["H", 1.0, 0.3333, 0.2587], ["O", 0.5026, 0.162, 0.688], ["Sc", 0.6659, 0.6679, 0.6702], ["O", 0.1633, 0.9856, 0.6892], ["Sc", 0.0021, 0.3419, 0.7028], ["O", 0.9919, 0.9071, 0.8512], ["O", 0.6525, 0.7256, 0.8615], ["Sc", 0.3335, 0.1414, 0.778], ["Sc", 0.6675, 0.4884, 0.9372], ["O", 0.8265, 0.3413, 0.6897], ["Sc", 0.8377, 0.4993, 0.661], ["Sc", 0.8321, 0.0075, 0.6676], ["O", 0.1904, 0.6687, 0.8743], ["Sc", 0.52, 0.8473, 0.9422], ["Sc", 0.2144, 0.9064, 0.7272], ["O", 0.3386, 0.6986, 0.9593], ["O", 0.9897, 0.4153, 0.7405], ["O", 0.2842, 0.9247, 0.9138], ["Sc", 0.8247, 0.8196, 0.9361], ["Sc", 0.5163, 0.5499, 0.8859], ["Sc", 0.683, 0.4078, 0.7912], ["O", 0.3339, 0.1673, 0.6432], ["O", 0.3791, 0.9599, 0.7527], ["O", 0.2196, 0.556, 0.7995], ["Pr", 0.6228, 0.0879, 0.7412], ["O", 0.804, 0.9899, 0.8307], ["Sc", 0.0104, 0.1836, 0.9391], ["O", 0.3529, 0.5142, 0.9093], ["O", 0.1912, 0.0557, 0.7466], ["O", 0.3344, 0.6712, 0.6431], ["Sc", 0.3603, 0.878, 0.8765], ["O", 0.6641, 0.3313, 0.6415], ["Sc", 0.6684, 0.9158, 0.8673], ["O", 0.5208, 0.0101, 0.9592], ["Pr", 0.952, 0.9687, 0.7343], ["O", 0.4905, 0.3653, 0.907], ["O", 0.9717, 0.2337, 0.797], ["O", 0.6819, 0.5033, 0.6889], ["O", 0.3217, 0.8396, 0.6899], ["O", 0.9977, 0.1514, 0.6953], ["O", 0.9914, 0.6585, 0.6866], ["O", 0.1832, 0.3288, 0.6426], ["O", 0.1712, 0.5048, 0.6884], ["O", 0.5033, 0.4748, 0.9605], ["O", 0.9932, 0.5084, 0.9605], ["Sc", 0.3366, 0.3508, 0.9355], ["Sc", 0.842, 0.7377, 0.8733], ["Pr", 0.3828, 0.2316, 0.8429], ["O", 0.3968, 0.0654, 0.8101], ["Sc", 0.9037, 0.2037, 0.8364], ["O", 0.483, 0.8876, 0.8427], ["Sc", 0.8568, 0.3415, 0.9391], ["O", 0.7419, 0.3648, 0.9076], ["Pr", 0.4137, 0.5285, 0.8028], ["O", 0.4424, 0.0902, 0.8704], ["O", 0.3879, 0.4524, 0.8511], ["O", 0.9909, 0.995, 0.9593], ["O", 0.1607, 0.1658, 0.9129], ["O", 0.8265, 0.9681, 0.9], ["O", 0.7596, 0.5893, 0.7711], ["O", 0.4988, 0.9971, 0.6423], ["Sc", 0.0452, 0.6147, 0.8384], ["Sc", 0.1695, 0.1743, 0.6689], ["O", 0.7093, 0.6462, 0.9089], ["O", 0.0053, 0.3338, 0.9137], ["Sc", 0.7165, 0.9234, 0.7896], ["O", 0.8422, 0.84, 0.6899], ["O", 0.6737, 0.8323, 0.9602], ["O", 0.4687, 0.3488, 0.7921], ["O", 0.6357, 0.3165, 0.8336], ["Pr", 0.16, 0.68, 0.9309], ["O", 0.7714, 0.9976, 0.7496], ["Sc", 0.1585, 0.9819, 0.9363], ["O", 0.1726, 0.3207, 0.9615], ["Sc", 0.5026, 0.3342, 0.671], ["O", 0.6678, 0.8354, 0.644], ["O", 0.6644, 0.0086, 0.6896], ["O", 0.9907, 0.8584, 0.9084], ["Sc", 0.1627, 0.6607, 0.6673], ["O", 0.8716, 0.5871, 0.8586], ["O", 0.8306, 0.6709, 0.6417], ["Pr", 0.3608, 0.8305, 0.7954], ["O", 0.8503, 0.1806, 0.9608], ["O", 0.8194, 0.1511, 0.6421], ["O", 0.5076, 0.5019, 0.6437], ["O", 0.7302, 0.1555, 0.8604], ["O", 0.682, 0.3089, 0.7561], ["Sc", 0.7802, 0.3683, 0.8655], ["O", 0.6752, 0.3299, 0.9602], ["Sc", 0.0107, 0.0287, 0.8175], ["Sc", 0.3374, 0.0028, 0.6653], ["O", 0.5006, 0.6685, 0.6874], ["O", 0.3318, 0.1594, 0.9563], ["O", 0.8121, 0.6593, 0.9604], ["O", 0.9188, 0.5124, 0.7985], ["O", 0.9122, 0.8933, 0.7854], ["Sc", 0.6708, 0.17, 0.666], ["O", 0.0056, 0.5206, 0.64], ["O", 0.1385, 0.8289, 0.9622], ["O", 0.5308, 0.7506, 0.7891], ["O", 0.0275, 0.7606, 0.7448], ["O", 0.0639, 0.1934, 0.8548], ["Sc", 0.0154, 0.036, 0.8837], ["O", 0.2082, 0.1475, 0.8078], ["O", 0.1666, 0.8357, 0.6417], ["O", 0.5171, 0.8821, 0.9003], ["O", 0.0001, 0.0034, 0.6432], ["O", 0.9723, 0.4068, 0.8496], ["O", 0.1273, 0.7737, 0.8108], ["Pr", 0.1703, 0.4271, 0.876], ["Sc", 0.9986, 0.8308, 0.6659], ["Sc", 0.5699, 0.0964, 0.8311], ["O", 0.6184, 0.0382, 0.7923], ["Sc", 0.9563, 0.7281, 0.785], ["O", 0.3351, 0.3332, 0.6882], ["Sc", 0.3317, 0.4971, 0.6683], ["Pr", 0.8385, 0.5175, 0.7294], ["Sc", 0.4966, 0.8324, 0.6706], ["Sc", 0.0268, 0.4225, 0.7829], ["Pr", 0.5004, 0.1497, 0.9216]]}, "definitions": "The barrier for holes is the channel's valence edge less the insulator's, and that for electrons is the insulator's conduction edge less the channel's. By our own rule, the glass's valence edge passes over one filled level for every 20 anions, which in oxides usually puts it 0.2 to 0.7 eV under the highest, and with nitrogen can put it further. Its conduction edge passes over up to as many empty levels that are spread over fewer than ten atoms.", "run_times": ["r²SCAN and HSE06 on the channel's crystal in our DFT code (4 atoms): 11 s on 16 vCPUs (Intel Xeon).", "melt, quench and vibrations of the glass with PET-MAD, 6 runs (100 atoms): 1,123 to 3,003 s each on 4 vCPUs (AMD EPYC, Intel Xeon).", "r²SCAN relaxation of the glass in our DFT code, 6 runs (100 atoms): 107 to 487 s each on 16 vCPUs (AMD EPYC, Intel Xeon).", "levels of the glass in our DFT code, once with HSE06 and twice with dielectric-dependent PBE0, 6 runs (100 atoms): 271 to 614 s each on 16 vCPUs (AMD EPYC, Intel Xeon).", "melt and quench of the insulator on the channel with PET-MAD, 10 runs (287 atoms): 831 to 2,066 s each on 16 vCPUs (AMD EPYC).", "r²SCAN relaxation of the stack in our DFT code, 10 runs (377 atoms): 395 to 1,135 s each on 16 vCPUs (AMD EPYC, Intel Xeon)."]}